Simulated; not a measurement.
{"material": "amorphous LaAlO₃", "defect": "N in place of O", "method": "These results are calculated by density functional theory, in the hybrid HSE06 unless a key names another functional. The film is modelled by 6 periodic cells, with no surface, which were chosen from 8 for a low energy and a wide gap. First the learned potential PET-MAD-S 1.6 quenched them from the melt at about 60 K/ps, with springs to keep hot anions from pairing. r²SCAN then aged each by keeping whichever of over 100 local disturbances lowered it, and r²SCAN+rVV10 relaxed it to zero stress. Plain r²SCAN then relaxed its atoms once more. Each site is a random O atom of a cell. The film only relaxes about the defect, and isn't melted or annealed with it, so an impurity that was there during growth may be bonded otherwise. Our plane-wave PAW DFT code relaxed each charge at fixed volume and spin, first in r²SCAN (500 eV) from distorted starts and from the neighbouring charges' structures, and then in HSE06 (450 eV) from the best of those, at the k-point (¼, ¼, ¼), with Γ too for the band edges. Spin–orbit coupling and zero-point motion are left out. Charged cells have Kumagai and Oba's correction, and vertical levels that of Gake et al., both in our own code, with the film's dielectric constants from perturbation theory in r²SCAN, at Γ in one to three of its cells.", "known_error": "In our tests, mostly on vacancies, H and main-group guests in oxides and nitrides, a site's thermodynamic level in HSE06 moved by 0.05 eV in VASP at the same structures (root mean square), by 0.2 in a cell four times as large, and by 0.2 with 60% more starts, which moved a mean of six sites by 0.1. Most hardly moved, and a few by 1 eV or more. Those starts moved HSE06's vertical levels by 0.4 eV, and formation energies in both HSE06 and r²SCAN by 0.2, apart from two sites in Si₃N₄. Where we compared them, HSE06's gaps of such cells lay from about 1.5 eV under measured ones (SiO₂ and AlN) to about 1 over (Nb₂O₅), so whether a level near an edge is in a real film's gap isn't settled.", "check_against_measurements": "In HSE06, eleven vertical levels in amorphous oxides were 0.9 eV from measured absorption, photoemission and detrapping energies (root mean square), which misses our bar of 0.6, though an absorption also has the attraction that these leave out. The error in a change was 1.2 eV, against 2.1 for predicting none. HSE06's thermodynamic levels in two silicate glasses failed against redox potentials in melts: under 80% of pairs were in order, and changes were worse than predicting none. A melt compensates each charge and these cells don't, and the errors follow the defect's charge, by about 1 eV for each unit.", "definitions": "A level is the Fermi level at which two relaxed charges are equal in energy, whatever barrier lies between them. A vertical level keeps the atoms of its first charge, and has no attraction between electron and hole. Each method's edges are its own highest filled and lowest empty levels of the same cell with nothing added. They can be tail states, and they and the film's own traps can lie on the miscoordinated atoms that a fast quench leaves. U is the level at which a charge gains an electron less that at which it loses one. It is given only at sites where every carrier is on or beside the defect, so its mean needn't be the difference of the mean levels. A carrier counts as spread if under about half of it lies in a sphere of 15 atoms' volume. So small a cell can't hold a shallow, hydrogen-like state. A state with no unpaired electron is spin-restricted. Each method has its own state of each charge, which is the lowest that it found, except that one with a spread carrier has to be 0.7 eV lower to count, and one with a carrier trapped elsewhere 0.5 eV. Charges that weren't tried can be lower, as the film itself can trap further carriers. A bond is any contact within 0.45 Å of the covalent radii's sum that no third atom bridges at over 80°. Formation energies have the Fermi level at the method's own valence edge, and exchange atoms with N₂ molecules and O₂ molecules. They leave out what the glass itself gained, where undoing the defect shows a gain. An atom's spin or share is that in its Voronoi cell.", "charges_tried": ["+1", "0", "−1"], "site": "5 of 6", "place_angstrom": [12.73, 5.33, 2.68], "bonds_of_the_O_that_was_there_in_r2scan": "Al at 1.75, La at 2.41, La at 2.49, La at 2.58 Å", "the_host_cells_atoms_by_number_of_bonds_in_r2scan": {"Al": {"4": 17, "5": 4}, "La": {"5": 2, "6": 3, "7": 13, "8": 3}, "O": {"3": 23, "4": 38, "5": 2}}, "structure_before_relaxing_made_from_the_r2scan_host": {"lattice_angstrom": [[12.096, -0.073, 0.108], [-0.079, 11.02, -0.047], [0.104, -0.046, 11.244]], "positions_angstrom": {"Al1": [0.77, 8.32, 5.55], "Al2": [2.89, 8.77, 4.11], "Al3": [4.6, 5.72, 1.09], "Al4": [5.71, 1.34, 2.55], "Al5": [9.34, 0.6, 2.74], "Al6": [5.94, 9.63, 8.11], "Al7": [11.64, 0.06, 6.78], "Al8": [9.26, 5.46, 4.61], "Al9": [7.1, 4.08, 8.03], "Al10": [11.42, 5.72, 6.35], "Al11": [1.93, 6.3, 7.54], "Al12": [6.08, 7.78, 10.46], "Al13": [5.08, 6.49, 6.6], "Al14": [11.59, 6.5, 3.32], "Al15": [3.02, 8.82, 7.15], "Al16": [7.51, 5.33, 10.33], "Al17": [8.92, 10.6, 7.87], "Al18": [7.37, 9.77, 1.69], "Al19": [12.08, 1.27, 9.54], "Al20": [9.85, -0.16, 10.96], "Al21": [2.77, 9.16, 10.23], "La22": [2.31, 1.0, 4.18], "La23": [10.64, 4.57, 9.66], "La24": [2.7, 2.01, 0.45], "La25": [9.86, 9.1, 4.39], "La26": [9.48, 7.28, 0.85], "La27": [8.74, 2.22, 5.39], "La28": [1.43, 6.04, 11.43], "La29": [11.6, 3.18, 2.11], "La30": [7.63, 3.83, 2.19], "La31": [2.76, 5.39, 3.71], "La32": [8.23, 7.25, 7.61], "La33": [3.66, 0.78, 8.26], "La34": [4.22, 4.38, 9.4], "La35": [6.47, 6.92, 3.92], "La36": [6.75, 1.45, 10.27], "La37": [4.19, 9.48, 1.5], "La38": [0.3, 10.07, 1.31], "La39": [5.9, 10.49, 5.09], "La40": [1.32, 3.11, 7.17], "La41": [5.02, 3.24, 5.57], "La42": [11.62, 8.39, 9.1], "O43": [11.49, 2.68, 8.63], "O44": [7.3, 10.29, 7.16], "O45": [4.6, 9.65, 7.0], "O46": [2.32, 9.49, 5.63], "O47": [11.35, 8.01, 2.48], "O48": [9.45, 2.34, 2.91], "O49": [8.75, 7.04, 5.16], "O50": [3.62, 3.14, 7.52], "O51": [7.16, 2.69, 7.01], "O52": [4.24, 8.27, 10.6], "O53": [6.11, 10.66, 2.53], "O54": [11.71, 9.58, 5.78], "O55": [2.76, 3.28, 4.66], "O56": [4.47, 2.16, 10.04], "O57": [4.62, 8.75, 3.91], "O58": [11.27, 0.91, 11.1], "O59": [-0.23, -0.1, 8.42], "O60": [3.54, 6.91, 1.84], "O61": [8.41, 5.06, 8.61], "O62": [12.29, 3.92, 11.41], "O63": [4.32, 0.97, 5.65], "O64": [11.53, 6.98, 5.07], "O65": [2.51, 9.65, 8.6], "O66": [7.77, 4.57, 4.43], "O67": [1.98, 5.44, 9.04], "O68": [6.65, 3.78, 9.73], "O69": [1.1, 1.65, 2.17], "O70": [12.77, 1.2, 6.09], "O71": [11.29, 6.51, 10.73], "O72": [5.56, -0.17, 9.3], "O73": [1.31, 8.35, 10.8], "O74": [10.83, -0.25, 2.89], "O75": [5.66, 6.04, -0.34], "O76": [2.19, 9.79, 2.88], "O77": [5.73, 5.24, 2.34], "O78": [1.04, 5.3, 6.37], "O79": [2.63, 10.62, 0.06], "O80": [8.4, 11.07, 4.15], "O81": [8.85, 0.26, 9.56], "O82": [6.43, 9.0, 0.47], "O83": [10.46, 9.27, 11.1], "O84": [8.1, 8.48, 2.64], "O85": [10.34, 4.51, 5.63], "O86": [10.87, 6.28, 7.9], "O87": [10.03, 5.63, 3.01], "O88": [1.72, 1.71, 9.43], "O89": [9.61, 9.0, 7.96], "O90": [6.29, 7.61, 6.07], "O91": [1.84, 7.41, 4.37], "O92": [8.64, 4.79, 0.24], "O93": [3.54, 7.05, 7.26], "O94": [5.81, 5.16, 7.52], "O95": [4.0, 1.18, 2.36], "O96": [3.38, 4.54, 0.5], "O97": [6.25, 8.08, 8.74], "O98": [9.91, 0.51, 6.69], "O99": [7.94, 7.06, 10.34], "O100": [1.18, 7.84, 7.22], "O101": [4.66, 5.67, 5.09], "O102": [8.62, 0.02, 1.17], "O103": [6.44, 2.14, 1.2], "O104": [6.43, 2.05, 4.0], "N105": [12.73, 5.33, 2.68]}}, "gap_in_hse06_ev": 5.19, "gap_in_r2scan_ev": 4.09, "levels": [{"charges": "+1/0", "above_valence_edge_in_hse06_ev": 2.44, "below_conduction_edge_in_hse06_ev": 2.75, "above_valence_edge_in_r2scan_ev": 1.49}, {"charges": "0/−1", "above_valence_edge_in_hse06_ev": 1.75, "below_conduction_edge_in_hse06_ev": 3.44, "above_valence_edge_in_r2scan_ev": 1.02}, {"charges": "+1/−1", "above_valence_edge_in_hse06_ev": 2.1, "below_conduction_edge_in_hse06_ev": 3.1, "above_valence_edge_in_r2scan_ev": 1.26}], "vertical_levels": [{"from_charge": "0", "to_charge": "−1", "above_valence_edge_in_hse06_ev": 3.04, "below_conduction_edge_in_hse06_ev": 2.15}, {"from_charge": "−1", "to_charge": "0", "above_valence_edge_in_hse06_ev": 0.58, "below_conduction_edge_in_hse06_ev": 4.61}], "u_by_charge_in_hse06_ev": {"0": -0.69}, "states_in_hse06": [{"charge": "+1", "unpaired_electrons": 0, "carriers": "on or beside the defect", "lowest_of_the_charges_tried_at_fermi_levels": "below 2.10 eV", "formation_energy_in_hse06_ev": 3.13, "formation_energy_in_r2scan_ev": 4.0, "correction_included_in_hse06_ev": 0.11, "bonds_of_the_added_N": "O at 1.47, Al at 1.87, La at 2.45, La at 2.58 Å", "new_bonds_between_anions": ["O62–N105 at 1.47 Å"], "unpaired_electrons_tried_in_either_method": [0, 2], "starts": {"HSE06": 1, "r²SCAN": 11}, "largest_force_ev_per_angstrom": 0.024, "relaxed_positions_of_atoms_that_moved_over_0.15_angstrom": {"Al7": [11.58, 0.12, 6.62], "La22": [2.39, 0.84, 4.24], "La23": [10.49, 4.68, 9.52], "La27": [8.55, 2.13, 5.37], "La28": [1.53, 6.18, 11.48], "La29": [11.83, 2.94, 3.25], "La30": [7.82, 3.87, 2.15], "La33": [3.63, 0.78, 8.43], "O43": [11.54, 2.8, 8.78], "O55": [2.59, 3.24, 4.64], "O58": [11.33, 0.75, 11.02], "O59": [-0.07, 0.05, 8.21], "O62": [12.38, 4.33, 12.74], "O69": [1.12, 1.5, 2.28], "O70": [12.49, 1.37, 5.74], "O77": [5.87, 5.26, 2.26], "O85": [10.48, 4.49, 5.52], "O88": [1.73, 1.79, 9.57], "O94": [5.66, 5.12, 7.55], "O103": [6.56, 2.16, 1.31], "O104": [6.4, 1.94, 4.15]}}, {"charge": "0", "unpaired_electrons": 1, "carriers": "on or beside the defect", "formation_energy_in_hse06_ev": 5.57, "formation_energy_in_r2scan_ev": 5.49, "bonds_of_the_added_N": "Al at 1.85, La at 2.38, La at 2.56, La at 2.62 Å", "atoms_with_most_spin": [{"atom": "N105", "spin": 0.82}], "unpaired_electrons_tried_in_either_method": [1], "starts": {"HSE06": 1, "r²SCAN": 12}, "largest_force_ev_per_angstrom": 0.035, "relaxed_positions_of_atoms_that_moved_over_0.15_angstrom": {"Al14": [11.69, 6.61, 3.39], "O55": [2.86, 3.27, 4.55], "O66": [7.8, 4.66, 4.32]}}, {"charge": "−1", "unpaired_electrons": 0, "lowest_of_the_charges_tried_at_fermi_levels": "above 2.10 eV", "formation_energy_in_hse06_ev": 7.33, "formation_energy_in_r2scan_ev": 6.51, "correction_included_in_hse06_ev": 0.1, "bonds_of_the_added_N": "Al at 1.80, La at 2.34, La at 2.38, La at 2.44 Å", "unpaired_electrons_tried_in_either_method": [0], "starts": {"HSE06": 1, "r²SCAN": 8}, "largest_force_ev_per_angstrom": 0.022, "relaxed_positions_of_atoms_that_moved_over_0.15_angstrom": {"O60": [3.8, 6.96, 1.99], "O77": [5.9, 5.24, 2.24]}}]}